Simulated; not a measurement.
{"formula": "Fe2In2O7", "space_group": "Fd-3m", "property": "optical response and colour of a metal", "method": {"name": "r²SCAN+U (U = 2.5 eV on Fe)", "program": "dft", "known_error": "In our tests on 21 metals, its reflectance near 633 nm missed the measured one by 4 percentage points in the median, but by 19 to 28 in copper, TiN and AuAl₂, and in an earlier test by 38 in VN."}, "notes": ["The spectrum is that of independent particles, without local fields or spin–orbit coupling. The free electrons' damping isn't calculated, but taken as 0.1 eV. The transitions between bands are smeared by 0.1 eV, and their lifetimes, which would smooth peaks and dips, are left out.", "A reflectance is a flat surface's at normal incidence, and the colour is that of its mirror reflection in daylight. They and ε are means over polarisations. The film is free-standing and has that mean ε, and the sunlight is AM1.5G. The sphere is far smaller than the wavelength, and a value for a range is a mean over photon energy.", "These are the figures of the magnetic order that is given, and can change much with that order. The plasma energy and colour can be far off if the moments are false.", "The lowest plasmon is taken as the first energy at which ε₁ rises through zero with an ε₂ under 2, or under 5 if that zero is sharp.", "The remaining notes are on the crystal's structure and ground state.", "r²SCAN+U can choose the wrong magnetic order, or give one to a crystal that really has none."], "caution": "The crystal's structure or ground state is in some doubt; see the notes after the results.", "structure": {"origin_choice": 2, "cell": {"a": 9.836}, "sites": [["Fe", "16c", 0, 0, 0], ["In", "16d", 0.5, 0.5, 0.5], ["O", "8b", 0.375, 0.375, 0.375], ["O", "48f", 0.3338, 0.125, 0.125]], "relaxed_in": "r²SCAN+U (U = 2.5 eV on Fe)", "starting_structure": "a guess, made by putting other elements into another crystal's structure, and relaxing or resizing it with learned potentials"}, "values": {"unscreened_plasma_energy_of_free_electrons_eV": 2.17, "lowest_plasmon_eV": null, "interband_onset_eV": null, "reflectance_percent": {"450 nm": 27, "550 nm": 21, "633 nm": 22, "650 nm": 22}, "permittivity_at_633_nm": {"ε1": 4.7, "ε2": 4.3}, "interband_ε2": {"0.5 eV": 6.3, "0.75 eV": 10, "1 eV": 7.4, "1.25 eV": 3.8, "1.5 eV": 3.0, "2 eV": 4.0, "3 eV": 6.0, "5 eV": 5.5}, "colour_CIELAB": {"L*": 53, "a*": 2, "b*": -9, "C*": 10}, "sunlight_absorbed_by_an_opaque_piece_percent": 73, "daylight_through_a_10_nm_film_percent": 66, "absorption_of_a_small_sphere_in_water_um2_per_um3": {"400 to 700 nm": 12, "700 to 1350 nm": 11}, "mean_interband_ε2_from_800_to_2500_nm": 6.4}, "ground_state": {"method": "r²SCAN+U", "program": "dft", "energy_above_hull_meV_per_atom": 113, "magnetic_order": "ferromagnetic", "kind_of_order_is_decided_in_this_method": false}, "notes_on_the_results": {"notes": ["The mean ε₁ first rises through zero at 1.17 eV, but with an ε₂ of 5.2 that is too damped to count as a plasmon. The mean ε has no plasmon up to 24 eV.", "Up to 8 eV, the mean ε₂ of the transitions between bands has local peaks of 11 at 0.7 eV, 6.5 at 3.2 eV and 5.5 at 5.0 eV. It is already over 1 at 0.3 eV, the lowest energy that is looked at, so no onset is given.", "Between 0.5 and 5 eV, a small sphere of it in water absorbs with its most prominent peak at 1.20 eV, where its cross-section for each volume is 17 μm² per μm³ and ε is 0.25 + 4.7i. By 5 eV that cross-section has risen further, to 50. The sphere's plasmon needs ε₁ near −3.5 and a small ε₂.", "The remaining notes are on the crystal's structure and ground state.", "The magnetic order is undecided, since the lowest states are too close to rank with confidence.", "The Fe ions lie on a symmetry axis and, by a rough count from the net moment, may have their d level partly filled, and no run started from a Jahn–Teller distortion that alternates from ion to ion. So r²SCAN+U could have missed a gap that needs such a distortion, or an order of the orbitals or charges.", "The crystal comes out as a metal with its U, which suits insulators: a U favours moments, and an order of charges or orbitals that would open a gap can be missed."]}, "run_times": {"this_property": ["r²SCAN+U single point with independent-particle optics (22 atoms, 8×8×8 k-mesh, 208 bands, k·p interpolation between the k-points, spin-polarised): 52 s on 16 vCPUs (AMD EPYC)."]}}